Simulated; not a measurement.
{"formula": "PbSn3Te4", "space_group": "Pm-3m", "property": "dielectric response", "method": {"name": "r²SCAN perturbation theory for the field, and r²SCAN+rVV10 finite displacements for the vibrations, at 0 K", "program": "dft", "known_error": "In our tests against measurements, in r²SCAN, electronic permittivities were typically 5% off (81 crystals)."}, "notes": ["The remaining notes are on the crystal's structure and ground state.", "Without spin–orbit coupling, the gap in r²SCAN+rVV10 of a compound of Pb, Bi or Po can be far wider than the real one, as it is in PbTe and Bi₂Te₃."], "caution": "Some of these results are doubtful; see the notes after them.", "structure": {"cell": {"a": 6.375}, "sites": [["Pb", "1a", 0, 0, 0], ["Sn", "3c", 0, 0.5, 0.5], ["Te", "1b", 0.5, 0.5, 0.5], ["Te", "3d", 0.5, 0, 0]], "relaxed_in": "r²SCAN+rVV10", "starting_structure": "an ordered model of a disordered alloy, made by putting other elements into a structure from the Materials Project or the Crystallography Open Database and relaxing it with the learned potential PET-OMat"}, "values": {"static_permittivity": null, "electronic_permittivity": null, "ionic_permittivity": null, "refractive_index": null, "principal_refractive_indices": null, "birefringence": null, "reflectance_below_the_gap": null, "electronic_polarisability_Å3_per_formula_unit": null, "static_permittivity_tensor": null, "electronic_permittivity_tensor": null, "born_charges_e": null, "infrared_active_frequencies_cm-1": null, "permittivity_that_each_adds": null, "other_optical_frequencies_cm-1": null, "highest_polar_longitudinal_frequency_cm-1": null}, "ground_state": {"method": "r²SCAN+rVV10", "program": "dft", "energy_above_hull_meV_per_atom": 5, "magnetic_order": "none"}, "notes_on_the_results": {"notes": ["The numbers that follow are only as calculated, and are too unsure to count as results. In r²SCAN+rVV10 the gap is only 0.08 eV, which is too small for us to rely on the response to a field.", "Electronic permittivity ε∞, with the ions held: 44.62. Well below the gap and above the vibrations, the mean gives a refractive index of 6.680. The least direct gap is only 0.08 eV in r²SCAN, whose gaps are usually too narrow, and spin–orbit coupling is left out, so the electronic permittivity and the figures that follow from it may be far off.", "Born charges in e, as means over directions: Pb +6.15, Sn +7.56, Te1 −7.58, Te2 −7.08 (principal values −7.51, −7.51 and −6.22).", "The static permittivity is too unsure to count as a result. A vibration at Γ is imaginary, at 56i cm⁻¹, so in r²SCAN+rVV10 the crystal would distort, unless zero-point motion or heat holds it. The ions' response holds only at a minimum. Moving the atoms along the vibration at 56i cm⁻¹ would lower the space group to P4mm, R3m or Amm2, or further, depending on how its components are combined. From the electrons and the real vibrations alone, the static permittivity would be 53.2.", "Optical vibrations at Γ, without the longitudinal shift, in cm⁻¹: 56i* (×3), 22i* (×3), 14 (×3), 31* (×3), 47 (×3), 47* (×3), 84* (×3). Those marked * are infrared-active. The lowest optical vibration's kinetic energy is 52% Sn and 47% Te, and the highest one's 81% Te and 18% Pb. With the field that a long polar wave brings, the highest frequency in any direction is 108 cm⁻¹, and that vibration's kinetic energy is 55% Te, 32% Sn and 14% Pb.", "By site, the lowest vibration's kinetic energy is 52% Sn, 35% Te2 and 12% Te1.", "Spin–orbit coupling closes the gap in r²SCAN+rVV10, so these values, which leave it out, may be far off."]}, "run_times": {"this_property": ["r²SCAN+rVV10 finite-difference Γ-point phonons with their ground state (8 atoms, 128 k-points): 24 s on 16 vCPUs (AMD EPYC).", "r²SCAN DFPT permittivity and Born charges with their ground state (8 atoms, 128 k-points, 686-point k-mesh for the density and further k-points of its own for the field's response): 44 s on 16 vCPUs (AMD EPYC).", "Together these used 18 vCPU-minutes."]}}